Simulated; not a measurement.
{"formula": "Sc3RhSi3", "space_group": "C2/m", "property": "band gap", "method": {"name": "HSE06, without phonons or spin–orbit coupling", "program": "dft", "known_error": "In our tests HSE06 closed several narrow gaps, of up to 0.3 eV, and an optical one of 0.75 eV. A zero can also be false where the real crystal has a lower symmetry."}, "caution": "The crystal's structure or ground state is in some doubt; see the notes after the results.", "structure": {"cell": {"a": 10.019, "b": 4.023, "c": 12.851, "beta": 110.37}, "sites": [["Sc", "4i", 0.0213, 0, 0.3754], ["Sc", "4i", 0.1013, 0, 0.9211], ["Sc", "4i", 0.2393, 0, 0.2257], ["Rh", "4i", 0.2559, 0, 0.5884], ["Si", "4i", 0.3728, 0, 0.4527], ["Si", "4i", 0.383, 0, 0.9253], ["Si", "4i", 0.4618, 0, 0.7649]], "relaxed_in": "r²SCAN", "starting_structure": "a calculated one from the Alexandria database"}, "values": {"band_gap_eV": 0.0}, "ground_state": {"method": "r²SCAN", "program": "dft", "energy_above_hull_meV_per_atom": 18, "band_gap_eV": 0.0, "magnetic_order": "none"}, "notes_on_the_results": {"notes": ["The remaining notes are on the crystal's structure and ground state.", "The crystal lies 18 meV per atom above another structure of this formula, one from the Materials Project in space group Pnma."]}, "run_times": {"this_property": ["HSE06 single point with band energies (14 atoms, 98 k-points, bands at 10 k-points): 43 s on 16 vCPUs (AMD EPYC)."]}}